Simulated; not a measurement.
{"material": "TiB₂ on InGaAs₂(110)", "family": "semiconductors under one contact", "design": {"semiconductor": "InGaAs2", "face": "(110)", "contact": "TiB2"}, "name": "TiB₂ on InGaAs₂(110)", "semiconductor": "InGaAs2", "semiconductor_face": "(110)", "contact": "TiB2", "contact_structure": "AlB₂ type", "contact_space_group": "P6/mmm", "spin": "none, so any magnetic order is left out", "terminating_element": null, "segregated_element": null, "method": "Periodic cells of alternating semiconductor and contact, each with two interfaces and its own orientation of the contact, which takes the strain. The learned potential PET-MAD chose each cell's endings and arrangement. Our DFT code then relaxed all but the semiconductor's middle in r²SCAN (with that build's own PAW datasets, at 480 eV). That build's own runs of the bulk crystals set its energies and levels against tables of the crystals' lattices, energies of formation and HSE06 band edges. Those tables and the comparison with measurements were made beforehand, with older builds of our DFT code. A barrier joins r²SCAN's Fermi level to the bulk's HSE06 band edges through the electrostatic potential in that middle, with spin–orbit coupling in the valence edge. It and the interface energy are means of the cell's two interfaces. The interface energy is against the bulk semiconductor and the strained contact, whose strain energy is the learned potential's, at the chemical potentials given, which are in the middle of any range that is left free, and against the pure element for any added atoms. That with no reservoir has each cell at the potentials that favour it least, of those that the two crystals allow with the difference between the two mixed elements held as given. A relaxation has settled once its forces are under 0.12 eV/Å and the next step promises under 0.03 eV, or once they are under 0.35 eV/Å and two steps have gained under 0.03 eV.", "check_against_measurements": {"summary": "The calculated electron barriers were compared with 84 published values, for cleanly laid metals and a few silicides on 16 semiconductors, and their difference between two semiconductors under one contact was 0.42 eV off (root mean square), or 0.38 eV without two partly finished cases. Diamond, SiC, GaN and ZnO were then set aside, as their barriers had been 0.6 to 1.2 eV off in separate checks of changing the contact, and on the other eleven it was 0.30 eV off, against 0.58 eV for predicting none, with barriers that were 0.16 eV too low on average, and nearly 0.4 eV on ZnS, ZnTe and CdTe. The difference between two contacts on one III–V crystal was worse than predicting none, and so was that between two nitrides or other such compounds on Si or Ge. On Ge, counting a later comparison, six of the seven contacts that were calculated under 0.35 eV measure 0.49 to 0.60. The ordered alloys, InAs, GaSb, AlSb, AlP, BP, BAs, BeTe, CdSe, the polar faces of CdS, compound contacts on any of these but Si and Ge, hole barriers, interface energies and the effect of changing the face are unchecked.", "properties": {"electron barrier": {"bar": "missed, with an error in a change of 0.42 eV, against a bar of 0.40 and 1.50 for predicting no change, once two partly finished cases are counted", "least_change_taken_as_resolved": "0.45 eV"}}, "failed": {"a barrier's change between two contacts on one III–V crystal": "an error in a change of 0.22 eV, against a bar of 0.40 and 0.17 for predicting no change", "a barrier's change between two nitrides or other such compounds on Si or Ge": "an error in a change of 0.36 eV, against a bar of 0.40 and 0.26 for predicting no change"}}, "notes": ["arsenic's chemical potential is against its layers as r²SCAN relaxed them, which lie much further apart than in grey arsenic", "every interface is clean and at 0 K; the search lets the outer 3 to 4 Å of each crystal mix, which for a reactive metal can take up most or all of the contact, as that may be only 11 Å thick", "the search is short and can miss the lowest arrangement, and the barriers have no image lowering or band bending", "the k-mesh is shifted to leave out the zone's centre, so states at a band's very edge aren't sampled; a negative barrier means that the Fermi level lies in the band, and its size is rough", "VASP supplied the band edges' small steps from the k-mesh to the true extrema, and the spin–orbit shift", "the two mixed elements' chemical potentials differ as the energies of formation of InAs and GaAs do, or as nearly as the contact allows", "InGaAs₂ is an ordered crystal, which stands for the alloy with equal parts"], "caution": "Some of these results are doubtful; see the notes after them.", "electron_barrier_eV": -0.28, "hole_barrier_eV": 0.8, "hse06_band_gap_eV": 0.52, "interface_energy_J_per_m2": 2.38, "interface_energy_with_no_reservoir_J_per_m2": 3.5, "values_are": "means over the cells", "cells_without_a_result": 0, "barrier_standard_error_eV": 0.15, "barrier_standard_error_is": "from these cells' scatter", "chemical_potentials_against_the_elements_eV": {"In": -0.36, "Ga": -0.49, "As": -0.36, "Ti": -1.68, "B": -0.84}, "cells": [{"contact_face": "(10-10)", "contact_strains_percent": [-2.1, -3.3], "area_angstrom2": 73.8, "formula": "As37B80Ga18In16Ti48", "electron_barrier_eV": -0.14, "hole_barrier_eV": 0.66, "interface_energy_J_per_m2": 2.17, "k_mesh": [4, 2, 1], "largest_force_eV_per_angstrom": 0.038, "relaxation_settled": true, "thickest_mixed_layer_angstrom": 0.0, "contact_atoms": 128, "contact_atoms_over_3.6_angstrom_from_the_semiconductors": 91, "structure_from_the_learned_potential": {"lattice_angstrom": [[0.0, 5.92, 0.0], [-12.462, 0.0, 0.0], [4.074, 0.444, 38.682]], "species": ["Ti", "Ti", "Ti", "Ti", "Ti", "Ti", "Ti", "Ti", "B", "B", "B", "B", "B", "B", "B", "B", "B", "B", "B", "B", "B", "B", "B", "B", "Ti", "Ti", "Ti", "Ti", "Ti", "Ti", "Ti", "Ti", "As", "As", "As", "As", "As", "Ga", "Ga", "Ga", "As", "As", "In", "As", "In", "In", "Ga", "Ga", "Ga", "As", "As", "As", "As", "In", "As", "In", "As", "In", "Ga", "As", "Ga", "As", "Ga", "As", "As", "In", "As", "In", "As", "In", "Ga", "As", "Ga", "As", "Ga", "As", "As", "In", "As", "In", "As", "In", "Ga", "As", "Ga", "As", "Ga", "As", "As", "As", "As", "In", "In", "In", "Ga", "Ga", "In", "As", "As", "Ga", "As", "As", "As", "Ti", "Ti", "Ti", "Ti", "Ti", "Ti", "Ti", "Ti", "B", "B", "B", "B", "B", "B", "B", "B", "B", "B", "B", "B", "B", "B", "B", "B", "Ti", "Ti", "Ti", "Ti", "Ti", "Ti", "Ti", "Ti", "B", "B", "B", "B", "B", "B", "B", "B", "B", "B", "B", "B", "B", "B", "B", "B", "Ti", "Ti", "Ti", "Ti", "Ti", "Ti", "Ti", "Ti", "B", "B", "B", "B", "B", "B", "B", "B", "B", "B", "B", "B", "B", "B", "B", "B", "Ti", "Ti", "Ti", "Ti", "Ti", "Ti", "Ti", "Ti", "B", "B", "B", "B", "B", "B", "B", "B", "B", "B", "B", "B", "B", "B", "B", "B"], "cartesian_positions_angstrom": [[-4.674, 2.216, -16.177], [-7.788, 2.216, -16.175], [-1.556, 5.173, -16.173], [-10.908, 5.173, -16.171], [-10.908, 2.214, -16.166], [-1.556, 2.214, -16.168], [-4.674, 5.177, -16.16], [-7.788, 5.177, -16.157], [-9.352, 3.696, -15.291], [-3.111, 3.696, -15.294], [-9.352, 0.732, -15.289], [-3.111, 0.731, -15.291], [-0.001, 0.733, -15.26], [-6.231, 0.736, -15.254], [-0.001, 3.687, -15.26], [-6.231, 3.698, -15.254], [-9.35, 2.213, -14.468], [-3.111, 2.212, -14.471], [-6.229, 2.219, -14.448], [0.0, 5.169, -14.441], [-9.342, 5.175, -14.44], [-3.118, 5.174, -14.442], [-6.229, 5.178, -14.363], [-0.0, 2.207, -14.372], [-1.577, 0.702, -13.547], [-10.886, 0.702, -13.546], [-10.882, 3.71, -13.547], [-1.582, 3.709, -13.547], [-4.641, 0.772, -13.539], [-4.628, 3.666, -13.545], [-7.834, 3.668, -13.544], [-7.819, 0.773, -13.537], [-6.23, 5.184, -12.14], [-0.001, 2.21, -12.067], [-6.228, 2.231, -11.963], [-9.431, 2.196, -11.826], [-3.034, 2.188, -11.824], [-0.005, 5.17, -11.631], [-9.465, 5.205, -11.634], [-3.004, 5.197, -11.633], [-8.377, 4.702, -9.349], [-4.075, 4.693, -9.345], [-6.23, 3.119, -9.4], [0.007, 4.365, -9.267], [-10.253, 2.887, -9.265], [-2.194, 2.882, -9.27], [-0.0, 5.839, -7.284], [-8.303, 5.96, -7.234], [-4.159, 5.96, -7.236], [-6.231, 1.431, -7.353], [-2.053, 1.3, -7.247], [-10.408, 1.301, -7.248], [-8.308, 4.557, -5.193], [-10.385, 2.96, -5.193], [-4.154, 4.557, -5.193], [-6.231, 2.96, -5.193], [-12.462, 4.557, -5.193], [-2.077, 2.96, -5.193], [-8.308, 0.0, -3.116], [-10.385, 1.363, -3.116], [-4.154, 0.0, -3.116], [-6.231, 1.363, -3.116], [-12.462, 0.0, -3.116], [-2.077, 1.363, -3.116], [-8.308, 4.557, -1.038], [-10.385, 2.96, -1.038], [-4.154, 4.557, -1.038], [-6.231, 2.96, -1.038], [-12.462, 4.557, -1.038], [-2.077, 2.96, -1.038], [-8.308, 0.0, 1.038], [-10.385, 1.363, 1.038], [-4.154, 0.0, 1.038], [-6.231, 1.363, 1.038], [-12.462, 0.0, 1.038], [-2.077, 1.363, 1.038], [-8.308, 4.557, 3.116], [-10.385, 2.96, 3.116], [-4.154, 4.557, 3.116], [-6.231, 2.96, 3.116], [-12.462, 4.557, 3.116], [-2.077, 2.96, 3.116], [-8.308, 0.0, 5.193], [-10.385, 1.363, 5.193], [-4.154, 0.0, 5.193], [-6.231, 1.363, 5.193], [-12.462, 0.0, 5.193], [-2.077, 1.363, 5.193], [-8.288, 4.517, 7.165], [-4.071, 4.47, 7.199], [-0.073, 4.59, 7.3], [-6.189, 2.963, 7.25], [-10.435, 3.004, 7.278], [-2.049, 2.738, 7.488], [-8.31, 6.078, 8.997], [-12.315, 6.131, 9.254], [-4.514, 5.849, 9.355], [-10.242, 1.455, 9.514], [-6.462, 1.626, 9.571], [-2.132, 1.337, 9.9], [-2.3, 4.069, 10.6], [-8.25, 4.098, 10.612], [-11.585, 4.087, 10.638], [-9.952, 5.694, 11.898], [-6.723, 5.685, 11.913], [-9.936, 2.637, 11.916], [-0.675, 5.66, 11.973], [-6.769, 2.635, 11.988], [-0.623, 2.597, 12.006], [-3.725, 5.63, 12.042], [-3.761, 2.592, 12.024], [-8.363, 1.194, 12.784], [-8.37, 4.169, 12.795], [-11.516, 4.154, 12.806], [-5.265, 4.134, 12.833], [-11.514, 1.182, 12.812], [-2.17, 4.117, 12.838], [-5.262, 1.173, 12.89], [-2.178, 1.167, 12.906], [-8.37, 5.644, 13.648], [-8.375, 2.669, 13.657], [-11.509, 5.631, 13.668], [-11.501, 2.661, 13.673], [-2.17, 5.607, 13.722], [-2.174, 2.647, 13.721], [-5.273, 5.609, 13.727], [-5.273, 2.662, 13.732], [-9.941, 4.151, 14.541], [-0.6, 4.138, 14.573], [-6.831, 4.146, 14.574], [-9.94, 1.186, 14.559], [-3.719, 4.133, 14.605], [-6.831, 1.183, 14.59], [-0.602, 1.177, 14.594], [-3.718, 1.173, 14.624], [-11.5, 5.62, 15.46], [-8.388, 5.625, 15.454], [-5.279, 5.616, 15.497], [-2.158, 5.611, 15.495], [-11.499, 2.665, 15.46], [-8.389, 2.668, 15.456], [-5.277, 2.662, 15.499], [-2.158, 2.661, 15.495], [-11.499, 4.142, 16.339], [-8.39, 4.145, 16.337], [-5.278, 4.14, 16.369], [-2.156, 4.136, 16.368], [-11.499, 1.182, 16.339], [-8.39, 1.183, 16.337], [-5.278, 1.179, 16.368], [-2.155, 1.178, 16.365], [-9.944, 2.664, 17.213], [-6.836, 2.662, 17.228], [-3.715, 2.66, 17.239], [-0.595, 2.661, 17.225], [-9.944, 5.622, 17.213], [-6.836, 5.622, 17.227], [-3.715, 5.619, 17.239], [-0.595, 5.62, 17.225], [-11.501, 4.141, 18.101], [-8.392, 4.142, 18.102], [-5.276, 4.14, 18.118], [-2.155, 4.139, 18.119], [-11.501, 1.181, 18.1], [-8.392, 1.181, 18.102], [-5.276, 1.18, 18.118], [-2.155, 1.179, 18.118], [-11.502, 2.66, 18.979], [-8.391, 2.66, 18.981], [-5.276, 2.659, 18.992], [-2.155, 2.659, 18.995], [-11.502, 5.62, 18.979], [-8.391, 5.62, 18.983], [-5.275, 5.62, 18.991], [-2.155, 5.619, 18.993], [-9.945, 1.181, 19.862], [-6.834, 1.18, 19.867], [-3.714, 1.18, 19.873], [-0.597, 1.181, 19.868], [-9.945, 4.14, 19.862], [-6.834, 4.14, 19.867], [-3.714, 4.14, 19.872], [-0.597, 4.141, 19.867], [-11.502, 2.659, 20.738], [-8.39, 2.659, 20.744], [-5.276, 2.659, 20.744], [-2.156, 2.66, 20.754], [-11.503, 5.62, 20.737], [-8.39, 5.619, 20.747], [-5.275, 5.619, 20.744], [-2.156, 5.62, 20.75], [-11.502, 1.178, 21.608], [-8.39, 1.181, 21.622], [-5.275, 1.178, 21.613], [-2.156, 1.176, 21.63], [-11.502, 4.141, 21.608], [-8.39, 4.134, 21.623], [-5.275, 4.14, 21.613], [-2.156, 4.144, 21.63]]}, "structure_relaxed_in_r2scan": {"lattice_angstrom": [[0.0, 5.92, 0.0], [-12.462, 0.0, 0.0], [4.079, 0.488, 38.706]], "species": ["Ti", "Ti", "Ti", "Ti", "Ti", "Ti", "Ti", "Ti", "B", "B", "B", "B", "B", "B", "B", "B", "B", "B", "B", "B", "B", "B", "B", "B", "Ti", "Ti", "Ti", "Ti", "Ti", "Ti", "Ti", "Ti", "As", "As", "As", "As", "As", "Ga", "Ga", "Ga", "As", "As", "In", "As", "In", "In", "Ga", "Ga", "Ga", "As", "As", "As", "As", "In", "As", "In", "As", "In", "Ga", "As", "Ga", "As", "Ga", "As", "As", "In", "As", "In", "As", "In", "Ga", "As", "Ga", "As", "Ga", "As", "As", "In", "As", "In", "As", "In", "Ga", "As", "Ga", "As", "Ga", "As", "As", "As", "As", "In", "In", "In", "Ga", "Ga", "In", "As", "As", "Ga", "As", "As", "As", "Ti", "Ti", "Ti", "Ti", "Ti", "Ti", "Ti", "Ti", "B", "B", "B", "B", "B", "B", "B", "B", "B", "B", "B", "B", "B", "B", "B", "B", "Ti", "Ti", "Ti", "Ti", "Ti", "Ti", "Ti", "Ti", "B", "B", "B", "B", "B", "B", "B", "B", "B", "B", "B", "B", "B", "B", "B", "B", "Ti", "Ti", "Ti", "Ti", "Ti", "Ti", "Ti", "Ti", "B", "B", "B", "B", "B", "B", "B", "B", "B", "B", "B", "B", "B", "B", "B", "B", "Ti", "Ti", "Ti", "Ti", "Ti", "Ti", "Ti", "Ti", "B", "B", "B", "B", "B", "B", "B", "B", "B", "B", "B", "B", "B", "B", "B", "B"], "cartesian_positions_angstrom": [[-4.662, 2.164, -16.18], [-7.798, 2.164, -16.179], [-1.551, 5.122, -16.2], [-10.911, 5.122, -16.199], [-10.908, 2.161, -16.209], [-1.555, 2.161, -16.212], [-4.662, 5.125, -16.156], [-7.797, 5.125, -16.156], [-9.368, 3.648, -15.3], [-3.093, 3.648, -15.302], [-9.365, 0.676, -15.299], [-3.096, 0.676, -15.302], [-0.0, 0.676, -15.323], [-6.23, 0.686, -15.256], [-0.001, 3.642, -15.319], [-6.229, 3.65, -15.256], [-9.369, 2.161, -14.489], [-3.092, 2.161, -14.491], [-6.23, 2.17, -14.453], [0.0, 5.119, -14.461], [-9.376, 5.122, -14.417], [-3.084, 5.122, -14.419], [-6.229, 5.128, -14.351], [-0.0, 2.157, -14.5], [-1.519, 0.691, -13.58], [-10.942, 0.691, -13.578], [-10.946, 3.614, -13.571], [-1.517, 3.614, -13.571], [-4.614, 0.739, -13.545], [-4.602, 3.599, -13.558], [-7.858, 3.599, -13.559], [-7.843, 0.739, -13.546], [-6.229, 5.108, -12.104], [0.002, 2.099, -11.739], [-6.228, 2.153, -11.896], [-9.516, 2.154, -11.785], [-2.944, 2.151, -11.783], [0.001, 5.16, -11.656], [-9.428, 5.158, -11.737], [-3.032, 5.159, -11.734], [-8.368, 4.701, -9.375], [-4.094, 4.701, -9.373], [-6.231, 3.112, -9.353], [-0.001, 4.483, -9.249], [-10.315, 2.938, -9.249], [-2.149, 2.938, -9.248], [-0.0, 5.905, -7.262], [-8.307, 5.941, -7.256], [-4.156, 5.942, -7.255], [-6.232, 1.405, -7.317], [-2.07, 1.322, -7.233], [-10.393, 1.322, -7.234], [-8.308, 4.557, -5.193], [-10.385, 2.96, -5.193], [-4.154, 4.557, -5.193], [-6.231, 2.96, -5.193], [-12.462, 4.557, -5.193], [-2.077, 2.96, -5.193], [-8.308, 0.0, -3.116], [-10.385, 1.363, -3.116], [-4.154, 0.0, -3.116], [-6.231, 1.363, -3.116], [-12.462, 0.0, -3.116], [-2.077, 1.363, -3.116], [-8.308, 4.557, -1.038], [-10.385, 2.96, -1.038], [-4.154, 4.557, -1.038], [-6.231, 2.96, -1.038], [-12.462, 4.557, -1.038], [-2.077, 2.96, -1.038], [-8.308, 0.0, 1.038], [-10.385, 1.363, 1.038], [-4.154, 0.0, 1.038], [-6.231, 1.363, 1.038], [-12.462, 0.0, 1.038], [-2.077, 1.363, 1.038], [-8.308, 4.557, 3.116], [-10.385, 2.96, 3.116], [-4.154, 4.557, 3.116], [-6.231, 2.96, 3.116], [-12.462, 4.557, 3.116], [-2.077, 2.96, 3.116], [-8.308, 0.0, 5.193], [-10.385, 1.363, 5.193], [-4.154, 0.0, 5.193], [-6.231, 1.363, 5.193], [-12.462, 0.0, 5.193], [-2.077, 1.363, 5.193], [-8.301, 4.513, 7.149], [-4.079, 4.477, 7.179], [-0.078, 4.572, 7.286], [-6.196, 2.969, 7.243], [-10.43, 2.989, 7.287], [-2.066, 2.726, 7.54], [-8.32, 6.096, 8.974], [-12.392, 6.15, 9.237], [-4.573, 5.783, 9.387], [-10.278, 1.434, 9.486], [-6.458, 1.626, 9.518], [-2.186, 1.289, 9.955], [-2.299, 4.036, 10.549], [-8.235, 4.103, 10.635], [-11.58, 4.1, 10.668], [-9.942, 5.683, 11.924], [-6.716, 5.681, 11.939], [-9.933, 2.62, 11.92], [-0.672, 5.645, 11.986], [-6.758, 2.635, 11.993], [-0.627, 2.601, 12.036], [-3.717, 5.59, 12.026], [-3.733, 2.567, 12.042], [-8.346, 1.183, 12.802], [-8.364, 4.159, 12.803], [-11.512, 4.145, 12.817], [-5.257, 4.115, 12.853], [-11.517, 1.174, 12.826], [-2.166, 4.101, 12.856], [-5.242, 1.16, 12.894], [-2.184, 1.153, 12.908], [-8.362, 5.631, 13.666], [-8.369, 2.662, 13.666], [-11.504, 5.622, 13.68], [-11.494, 2.65, 13.684], [-2.17, 5.592, 13.727], [-2.164, 2.636, 13.732], [-5.257, 5.598, 13.727], [-5.264, 2.644, 13.738], [-9.935, 4.141, 14.55], [-0.599, 4.126, 14.584], [-6.818, 4.135, 14.585], [-9.937, 1.176, 14.569], [-3.711, 4.118, 14.611], [-6.817, 1.174, 14.592], [-0.601, 1.166, 14.605], [-3.714, 1.161, 14.628], [-11.497, 5.608, 15.463], [-8.382, 5.612, 15.454], [-5.269, 5.604, 15.497], [-2.15, 5.599, 15.5], [-11.494, 2.657, 15.463], [-8.382, 2.66, 15.456], [-5.27, 2.649, 15.501], [-2.151, 2.648, 15.504], [-11.496, 4.132, 16.343], [-8.384, 4.135, 16.336], [-5.269, 4.128, 16.37], [-2.149, 4.127, 16.375], [-11.495, 1.172, 16.341], [-8.383, 1.175, 16.335], [-5.268, 1.168, 16.37], [-2.149, 1.165, 16.372], [-9.941, 2.652, 17.22], [-6.827, 2.652, 17.235], [-3.708, 2.649, 17.251], [-0.591, 2.65, 17.24], [-9.94, 5.613, 17.22], [-6.829, 5.61, 17.23], [-3.706, 5.607, 17.248], [-0.592, 5.61, 17.237], [-11.499, 4.132, 18.108], [-8.387, 4.132, 18.1], [-5.268, 4.13, 18.124], [-2.147, 4.129, 18.132], [-11.499, 1.171, 18.107], [-8.386, 1.172, 18.099], [-5.267, 1.169, 18.124], [-2.148, 1.169, 18.13], [-11.5, 2.651, 18.987], [-8.385, 2.652, 18.978], [-5.266, 2.65, 18.998], [-2.149, 2.65, 19.01], [-11.5, 5.611, 18.986], [-8.386, 5.612, 18.977], [-5.266, 5.61, 18.998], [-2.149, 5.61, 19.007], [-9.944, 1.171, 19.855], [-6.826, 1.17, 19.86], [-3.707, 1.169, 19.882], [-0.592, 1.17, 19.878], [-9.943, 4.132, 19.855], [-6.826, 4.132, 19.86], [-3.706, 4.133, 19.882], [-0.594, 4.133, 19.877], [-11.497, 2.651, 20.751], [-8.385, 2.65, 20.736], [-5.269, 2.65, 20.757], [-2.15, 2.652, 20.778], [-11.496, 5.611, 20.748], [-8.385, 5.61, 20.735], [-5.27, 5.611, 20.754], [-2.15, 5.612, 20.774], [-11.496, 1.166, 21.623], [-8.384, 1.168, 21.605], [-5.27, 1.166, 21.627], [-2.15, 1.165, 21.654], [-11.496, 4.136, 21.624], [-8.385, 4.132, 21.606], [-5.27, 4.135, 21.628], [-2.15, 4.14, 21.654]]}}, {"contact_face": "(10-11)", "contact_strains_percent": [0.0, -2.1], "area_angstrom2": 49.2, "formula": "As27B56Ga13In12Ti30", "electron_barrier_eV": -0.43, "hole_barrier_eV": 0.95, "interface_energy_J_per_m2": 2.59, "rough_electron_barriers_at_the_semiconductors_upper_and_lower_faces_from_the_field_in_its_middle_eV": [-0.51, -0.34], "k_mesh": [4, 4, 1], "largest_force_eV_per_angstrom": 0.101, "relaxation_settled": true, "thickest_mixed_layer_angstrom": 0.1, "contact_atoms": 86, "contact_atoms_over_3.6_angstrom_from_the_semiconductors": 60, "structure_from_the_learned_potential": {"lattice_angstrom": [[0.0, 5.92, 0.0], [-8.308, 0.0, 0.0], [-0.547, -2.158, 41.948]], "species": ["B", "B", "B", "B", "Ti", "Ti", "Ti", "Ti", "B", "B", "B", "B", "B", "B", "B", "B", "Ti", "Ti", "Ti", "Ti", "B", "B", "B", "B", "Ti", "As", "As", "As", "Ga", "As", "As", "In", "In", "Ga", "Ga", "As", "As", "As", "In", "As", "In", "Ga", "As", "Ga", "As", "As", "In", "As", "In", "Ga", "As", "Ga", "As", "As", "In", "As", "In", "Ga", "As", "Ga", "As", "As", "As", "In", "In", "Ga", "Ga", "As", "As", "In", "As", "In", "As", "Ga", "As", "As", "Ti", "Ga", "B", "B", "B", "B", "Ti", "Ti", "Ti", "Ti", "B", "B", "B", "B", "B", "B", "B", "B", "Ti", "Ti", "Ti", "Ti", "B", "B", "B", "B", "B", "B", "B", "B", "Ti", "Ti", "Ti", "Ti", "B", "B", "B", "B", "B", "B", "B", "B", "Ti", "Ti", "Ti", "Ti", "B", "B", "B", "B", "B", "B", "B", "B", "Ti", "Ti", "Ti", "Ti", "B", "B", "B", "B"], "cartesian_positions_angstrom": [[-7.075, 0.264, -16.282], [-2.919, 1.748, -16.271], [-7.071, 3.223, -16.275], [-2.923, 4.705, -16.261], [-5.277, 1.749, -15.934], [-5.266, 4.707, -15.928], [-1.121, 0.264, -15.925], [-1.118, 3.225, -15.924], [-7.632, 1.743, -15.599], [-7.625, 4.7, -15.596], [-3.476, 0.267, -15.584], [-3.477, 3.227, -15.574], [-4.582, 0.277, -14.22], [-0.392, 1.741, -14.224], [-0.397, 4.699, -14.197], [-4.572, 3.226, -14.166], [-2.764, 1.752, -13.945], [-6.916, 0.252, -13.951], [-6.891, 3.211, -13.929], [-2.788, 4.71, -13.869], [-5.115, 4.704, -13.54], [-0.928, 0.277, -13.542], [-5.091, 1.746, -13.52], [-0.868, 3.203, -13.505], [-0.097, 4.763, -11.891], [-2.105, 3.14, -11.844], [-2.053, 0.413, -11.76], [-6.262, 1.519, -11.734], [-4.566, 5.554, -11.637], [-4.268, 4.586, -9.324], [-8.185, 4.646, -9.304], [-6.249, 2.886, -9.373], [-2.052, 3.234, -9.112], [-4.193, 5.921, -7.25], [-8.271, 5.937, -7.223], [-2.08, 1.332, -7.324], [-6.226, 1.365, -7.272], [-4.154, 4.557, -5.193], [-6.231, 2.96, -5.193], [-8.308, 4.557, -5.193], [-2.077, 2.96, -5.193], [-4.154, 0.0, -3.116], [-6.231, 1.363, -3.116], [-8.308, 0.0, -3.116], [-2.077, 1.363, -3.116], [-4.154, 4.557, -1.038], [-6.231, 2.96, -1.038], [-8.308, 4.557, -1.038], [-2.077, 2.96, -1.038], [-4.154, 0.0, 1.038], [-6.231, 1.363, 1.038], [-8.308, 0.0, 1.038], [-2.077, 1.363, 1.038], [-4.154, 4.557, 3.116], [-6.231, 2.96, 3.116], [-8.308, 4.557, 3.116], [-2.077, 2.96, 3.116], [-4.154, 0.0, 5.193], [-6.231, 1.363, 5.193], [-8.308, 0.0, 5.193], [-2.077, 1.363, 5.193], [-8.309, 4.534, 7.266], [-4.156, 4.557, 7.299], [-2.092, 2.964, 7.25], [-6.219, 2.944, 7.26], [-0.054, 5.938, 9.27], [-4.124, 5.912, 9.352], [-6.238, 1.305, 9.361], [-2.083, 1.405, 9.394], [-6.254, 3.13, 11.185], [-8.309, 4.694, 11.384], [-1.951, 2.939, 11.512], [-4.091, 4.557, 11.598], [-8.063, 5.98, 13.505], [-2.196, 1.125, 13.655], [-6.753, 2.275, 13.693], [-4.168, 2.719, 13.794], [-4.43, 5.493, 13.996], [-3.452, 4.045, 15.466], [-3.49, 1.081, 15.483], [-7.68, 5.496, 15.494], [-7.692, 2.542, 15.506], [-5.845, 4.035, 15.786], [-5.812, 1.036, 15.798], [-1.668, 5.52, 15.846], [-1.712, 2.548, 15.863], [-8.222, 4.019, 16.103], [-4.05, 2.56, 16.11], [-8.198, 1.068, 16.163], [-3.999, 5.51, 16.208], [-5.147, 2.548, 17.506], [-0.983, 4.026, 17.524], [-5.145, 5.506, 17.526], [-0.986, 1.07, 17.528], [-7.494, 5.504, 17.843], [-3.346, 1.076, 17.852], [-3.347, 4.026, 17.853], [-7.498, 2.546, 17.867], [-5.702, 4.024, 18.186], [-5.7, 1.067, 18.193], [-1.54, 5.507, 18.199], [-1.546, 2.549, 18.205], [-2.648, 2.548, 19.566], [-2.647, 5.506, 19.56], [-6.801, 4.027, 19.557], [-6.802, 1.066, 19.558], [-5.002, 5.507, 19.896], [-5.002, 2.548, 19.891], [-0.848, 1.068, 19.898], [-0.847, 4.027, 19.897], [-3.203, 4.028, 20.243], [-3.203, 1.066, 20.242], [-7.356, 5.506, 20.239], [-7.356, 2.546, 20.24], [-4.306, 4.027, 21.597], [-4.306, 1.067, 21.596], [-0.152, 5.506, 21.596], [-0.151, 2.547, 21.597], [-6.658, 1.067, 21.935], [-6.658, 4.027, 21.935], [-2.505, 2.548, 21.939], [-2.504, 5.508, 21.938], [-4.86, 5.507, 22.278], [-4.86, 2.546, 22.278], [-0.707, 1.067, 22.279], [-0.707, 4.026, 22.279], [-5.964, 5.507, 23.63], [-5.963, 2.547, 23.631], [-1.81, 1.067, 23.636], [-1.811, 4.026, 23.636], [-8.318, 2.546, 23.979], [-8.316, 5.508, 23.974], [-4.162, 4.028, 23.981], [-4.162, 1.068, 23.982], [-6.518, 1.067, 24.311], [-6.518, 4.026, 24.31], [-2.366, 2.546, 24.32], [-2.363, 5.508, 24.316]]}, "structure_relaxed_in_r2scan": {"lattice_angstrom": [[0.0, 5.92, 0.0], [-8.308, 0.0, 0.0], [-0.475, -2.175, 41.962]], "species": ["B", "B", "B", "B", "Ti", "Ti", "Ti", "Ti", "B", "B", "B", "B", "B", "B", "B", "B", "Ti", "Ti", "Ti", "Ti", "B", "B", "B", "B", "Ti", "As", "As", "As", "Ga", "As", "As", "In", "In", "Ga", "Ga", "As", "As", "As", "In", "As", "In", "Ga", "As", "Ga", "As", "As", "In", "As", "In", "Ga", "As", "Ga", "As", "As", "In", "As", "In", "Ga", "As", "Ga", "As", "As", "As", "In", "In", "Ga", "Ga", "As", "As", "In", "As", "In", "As", "Ga", "As", "As", "Ti", "Ga", "B", "B", "B", "B", "Ti", "Ti", "Ti", "Ti", "B", "B", "B", "B", "B", "B", "B", "B", "Ti", "Ti", "Ti", "Ti", "B", "B", "B", "B", "B", "B", "B", "B", "Ti", "Ti", "Ti", "Ti", "B", "B", "B", "B", "B", "B", "B", "B", "Ti", "Ti", "Ti", "Ti", "B", "B", "B", "B", "B", "B", "B", "B", "Ti", "Ti", "Ti", "Ti", "B", "B", "B", "B"], "cartesian_positions_angstrom": [[-7.114, 0.293, -16.289], [-2.962, 1.778, -16.269], [-7.11, 3.252, -16.28], [-2.962, 4.733, -16.251], [-5.323, 1.776, -15.937], [-5.31, 4.736, -15.937], [-1.157, 0.298, -15.923], [-1.157, 3.249, -15.918], [-7.664, 1.773, -15.613], [-7.662, 4.73, -15.604], [-3.509, 0.298, -15.586], [-3.51, 3.256, -15.568], [-4.617, 0.306, -14.233], [-0.412, 1.775, -14.233], [-0.432, 4.732, -14.22], [-4.613, 3.252, -14.175], [-2.807, 1.782, -13.957], [-6.964, 0.281, -13.968], [-6.935, 3.248, -13.955], [-2.82, 4.738, -13.872], [-5.141, 4.733, -13.559], [-0.946, 0.304, -13.558], [-5.139, 1.77, -13.554], [-0.869, 3.238, -13.513], [-0.09, 4.81, -11.92], [-2.11, 3.184, -11.866], [-2.065, 0.446, -11.797], [-6.251, 1.476, -11.727], [-4.568, 5.529, -11.637], [-4.21, 4.562, -9.298], [-8.126, 4.635, -9.301], [-6.194, 2.867, -9.419], [-1.977, 3.229, -9.117], [-4.182, 5.915, -7.259], [-8.243, 5.928, -7.241], [-2.059, 1.324, -7.313], [-6.21, 1.376, -7.27], [-4.154, 4.557, -5.193], [-6.231, 2.96, -5.193], [-8.308, 4.557, -5.193], [-2.077, 2.96, -5.193], [-4.154, 0.0, -3.116], [-6.231, 1.363, -3.116], [-8.308, 0.0, -3.116], [-2.077, 1.363, -3.116], [-4.154, 4.557, -1.038], [-6.231, 2.96, -1.038], [-8.308, 4.557, -1.038], [-2.077, 2.96, -1.038], [-4.154, 0.0, 1.038], [-6.231, 1.363, 1.038], [-8.308, 0.0, 1.038], [-2.077, 1.363, 1.038], [-4.154, 4.557, 3.116], [-6.231, 2.96, 3.116], [-8.308, 4.557, 3.116], [-2.077, 2.96, 3.116], [-4.154, 0.0, 5.193], [-6.231, 1.363, 5.193], [-8.308, 0.0, 5.193], [-2.077, 1.363, 5.193], [-8.297, 4.536, 7.254], [-4.147, 4.554, 7.271], [-2.081, 2.954, 7.278], [-6.209, 2.939, 7.283], [-0.026, 5.928, 9.289], [-4.106, 5.875, 9.37], [-6.206, 1.305, 9.361], [-2.07, 1.377, 9.382], [-6.17, 3.121, 11.21], [-8.242, 4.68, 11.395], [-1.893, 2.91, 11.53], [-4.005, 4.531, 11.538], [-7.968, 6.007, 13.518], [-2.172, 1.133, 13.664], [-6.742, 2.316, 13.719], [-4.194, 2.621, 13.844], [-4.48, 5.498, 13.913], [-3.493, 4.041, 15.469], [-3.538, 1.087, 15.542], [-7.712, 5.511, 15.521], [-7.738, 2.557, 15.527], [-5.883, 4.036, 15.805], [-5.853, 1.056, 15.828], [-1.702, 5.525, 15.855], [-1.745, 2.569, 15.875], [-8.258, 4.033, 16.126], [-4.078, 2.576, 16.14], [-8.219, 1.081, 16.176], [-4.036, 5.516, 16.206], [-5.178, 2.56, 17.516], [-1.007, 4.041, 17.541], [-5.176, 5.515, 17.529], [-1.013, 1.083, 17.533], [-7.525, 5.515, 17.857], [-3.38, 1.08, 17.866], [-3.379, 4.041, 17.855], [-7.526, 2.564, 17.87], [-5.73, 4.037, 18.191], [-5.726, 1.078, 18.199], [-1.566, 5.522, 18.199], [-1.57, 2.56, 18.208], [-2.662, 2.56, 19.573], [-2.663, 5.519, 19.566], [-6.813, 4.04, 19.568], [-6.819, 1.079, 19.566], [-5.013, 5.518, 19.904], [-5.013, 2.557, 19.899], [-0.861, 1.078, 19.916], [-0.863, 4.039, 19.914], [-3.21, 4.039, 20.249], [-3.211, 1.08, 20.247], [-7.366, 5.518, 20.245], [-7.366, 2.56, 20.243], [-4.303, 4.038, 21.61], [-4.304, 1.079, 21.608], [-0.149, 5.519, 21.609], [-0.147, 2.559, 21.609], [-6.654, 1.077, 21.945], [-6.654, 4.037, 21.944], [-2.501, 2.559, 21.948], [-2.504, 5.519, 21.952], [-4.853, 5.519, 22.283], [-4.854, 2.559, 22.284], [-0.7, 1.078, 22.286], [-0.699, 4.039, 22.286], [-5.947, 5.518, 23.638], [-5.945, 2.559, 23.643], [-1.793, 1.08, 23.649], [-1.795, 4.038, 23.647], [-8.302, 2.56, 23.99], [-8.295, 5.519, 23.98], [-4.142, 4.038, 23.992], [-4.14, 1.079, 23.989], [-6.493, 1.079, 24.319], [-6.494, 4.037, 24.316], [-2.339, 2.558, 24.334], [-2.338, 5.52, 24.331]]}}], "notes_on_the_results": {"notes": ["in cells 1 and 2 the two interfaces together are rich in the semiconductor's anions, as the search could choose among a face's endings and add atoms; a real contact with fewer to draw on could have another barrier", "at electron barriers under 0.17 eV the Fermi level is inside r²SCAN's own conduction band, whose electrons may hold the barrier up", "the search could add or remove atoms at the chemical potentials given, as if from a reservoir, and the interface energy includes what that gained; had the two crystals been their only source, with pure elements left over or the alloy's proportions shifted, the same cells would give 3.50 J/m², or less if those elements reacted in turn", "the calculated gap is 0.2 to 0.4 eV narrower than the measured one"]}, "run_times": ["structure search with the learned potential PET-MAD, 2 runs (138 to 199 atoms): 384 to 627 s each on 16 vCPUs (Intel Xeon).", "r²SCAN relaxation of a contact's cell in our DFT code, 2 runs (138 to 199 atoms): 106 to 298 s each on 16 vCPUs (AMD EPYC, Intel Xeon).", "r²SCAN single point of a contact's cell in our DFT code (199 atoms): 229 s on 32 vCPUs (AMD EPYC).", "r²SCAN single point of the bulk semiconductor in our DFT code (4 atoms): 7 s on 16 vCPUs (Intel Xeon).", "r²SCAN single points of the bulk references in our DFT code, 6 runs (1 to 12 atoms): 4 to 10 s each on 8 vCPUs (AMD EPYC, Intel Xeon).", "r²SCAN single points of the bulk references in our DFT code (2 atoms): 6 s on 16 vCPUs (AMD EPYC).", "r²SCAN single point of a contact's cell in our DFT code (138 atoms): 76 s on 16 vCPUs (AMD EPYC)."]}